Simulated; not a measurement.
{"formula": "Ba2MnSnSe5", "space_group": "Cmc2_1", "property": "Bader charges", "method": {"name": "r²SCAN+rVV10, with Bader's analysis of the density", "program": "our DFT code", "known_error": "In our tests on over 100 crystals, our DFT code's and VASP's mean charges of an element differed by 0.01 e in the median, and by about 0.3 e at most, in perchlorates, where our DFT code's match a calculation with all the electrons."}, "notes": ["Sites are numbered by element in the order of the structure's list, and are given only where an element's atoms differ by 0.05 e or more.", "A Bader charge is not an oxidation state: in a salt it's usually smaller, and in an alloy it also counts how the atoms share the space.", "Our own script averages the atoms' charges, and gives any maximum of the density on a bond between two like atoms of a non-metal or metalloid to those atoms.", "Electrons between the atoms, as in an electride, count as an atom's unless the density has a maximum there.", "The values leave out spin–orbit coupling.", "The remaining notes are on the crystal's structure and ground state.", "r²SCAN+rVV10 can give a metal moments that are too large, or that the real one lacks, and can choose the wrong order."], "caution": "The crystal's structure or ground state is in some doubt; see the notes after the results.", "structure": {"cell": {"a": 4.123, "b": 18.955, "c": 13.2}, "sites": [["Ba", "4a", 0, 0.1266, 0], ["Ba", "4a", 0, 0.1475, 0.412], ["Mn", "4a", 0, 0.1993, 0.7057], ["Sn", "4a", 0, 0.5011, 0.246], ["Se", "4a", 0, 0.0579, 0.6589], ["Se", "4a", 0, 0.2894, 0.0746], ["Se", "4a", 0, 0.3075, 0.3353], ["Se", "4a", 0, 0.3686, 0.7018], ["Se", "4a", 0, 0.4935, 0.9354]], "relaxed_in": "r²SCAN+rVV10", "starting_structure": "a calculated one from the Alexandria database"}, "values": {"mean_charges_e": {"Ba": 1.44, "Mn": 1.17, "Sn": 1.21, "Se": -1.05}, "charges_of_unlike_sites_e": {"Se1": -0.75, "Se2": -1.21, "Se3": -1.25, "Se4": -1.06, "Se5": -0.99}, "mean_basin_volumes_Å3": {"Ba": 26.8, "Mn": 13.9, "Sn": 20.7, "Se": 33.9}}, "ground_state": {"method": "r²SCAN+rVV10", "program": "our DFT code", "energy_above_hull_meV_per_atom": 67, "magnetic_order": "antiferromagnetic", "kind_of_order_is_decided_in_this_method": false}, "notes_on_the_results": {"notes": ["The remaining notes are on the crystal's structure and ground state.", "The magnetic order is undecided, since the lowest states are too close to rank with confidence.", "The ground state's bands, in r²SCAN+rVV10, touch or overlap only slightly, and that functional can close a real gap."]}, "run_times": {"this_property": ["Our DFT code, r²SCAN+rVV10 single point with Bader charges (36 atoms, 96 k-points, spin-polarised): 17 min on 16 vCPUs (AMD EPYC)."]}}